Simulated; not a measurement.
{"formula": "La3Rh4Zn4", "space_group": "Immm", "property": "plasma frequency and Fermi velocity", "method": {"name": "r²SCAN", "program": "The DFT code and BoltzTraP2 26.3.1", "known_error": "In our tests on 28 metals, its plasma frequencies missed the measured ones by 13% in the median and were mostly too high, most of all in the magnets Fe and FeSn, at 1.7 and 2.6 times the measured."}, "notes": ["BoltzTraP2 interpolated the bands from 454 irreducible k-points. The sums over the Fermi surface are at 300 K, without spin–orbit coupling. The plasma frequency is Drude's, unscreened. All electrons are taken to have one mean free path λ, which isn't calculated. Correlations that make electrons heavier are left out."], "values": {"plasma_frequency_eV": 3.4, "rms_fermi_velocity_1e5_m_per_s": 4.32, "resistivity_times_mean_free_path_1e-16_ohm_m2": 19.8, "lowest_plasma_frequency_eV": 2.54, "highest_plasma_frequency_eV": 3.94, "resistivity_times_mean_free_path_along_best_axis_1e-16_ohm_m2": 15.0, "resistivity_times_mean_free_path_along_worst_axis_1e-16_ohm_m2": 34.6}, "structure": {"cell": {"a": 4.137, "b": 7.302, "c": 14.204}, "sites": [["La", "2a", 0, 0, 0], ["La", "4j", 0.5, 0, 0.3749], ["Rh", "4h", 0, 0.1935, 0.5], ["Rh", "4i", 0, 0, 0.2234], ["Zn", "8l", 0, 0.3145, 0.3272]], "relaxed_in": "r²SCAN", "starting_structure": "a calculated one from the Alexandria database"}, "ground_state": {"method": "r²SCAN", "program": "dft", "energy_above_hull_meV_per_atom": 61, "magnetic_order": "none"}, "notes_on_the_results": {"notes": ["The plasma frequency is 3.94 eV along a, 3.56 along b and 2.54 along c, with a root mean square of 3.40. On their own k-mesh, these sums have 0.46 states per eV and atom at the Fermi level.", "The resistivity times λ is 15.0 × 10⁻¹⁶ Ω m² along a, 17.9 along b and 34.6 along c, with a harmonic mean of 19.8."]}, "run_times": {"this_property": ["r²SCAN single point with band energies, 5 runs (11 atoms, 240 k-points): from 12 s (bands at 77 k-points) to 31 s (bands at 320 k-points) on 16 vCPUs (AMD EPYC), summing to 1.7 min.", "BoltzTraP2, band interpolation and Boltzmann transport, 3 runs (11 atoms, 8 bands): from 5 s (454 irreducible k-points) to 6 s (171 irreducible k-points) on 4 vCPUs (AMD EPYC), summing to 17 s.", "Together these used 29 vCPU-minutes."]}}